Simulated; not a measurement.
{"film": "Ru", "face": "Ru(0001)", "precursor": "Ru(EtCp)2", "co_reactants": ["H2"], "abbreviations": {"EtCpH": "1-ethylcyclopentadiene, C7H10", "EtCp": "ethylcyclopentadienyl, C7H9"}, "about": "A calculated cycle of thermal atomic layer deposition (ALD), in growth on one face of the film itself, so it says nothing of nucleation on another material. Its values are calculated, and use a measurement only where they say so. The precursor and the process may never have been tried, and volatility wasn't calculated. * marks an adsorbed species, (g) a gas and (s) a solid. Formulas show which atoms are joined, and no multiple bonds.", "caveat": "In rev-vdW-DF2's tests of this slab with Cl, CO and an adatom, a finer k-mesh than the energies' moved an energy of adsorption by up to 0.01 eV (0.5%), a wider cell (where the site was the same) by 0.01 eV (0.6%), and more held layers by 0.07 eV (3.3%), where the percentages are of those energies' mean size.", "series": ["Thermal ALD on Ru(0001) with H2, in which the metal's precursor changes", "Thermal ALD on Ru(0001) from Ru(EtCp)2, in which the co-reactant changes", "Thermal ALD from Ru(EtCp)2 and H2, in which the film or its face changes"], "conditions": "Ru(EtCp)2 at 10 Pa for 2 s, then H2 at 100 Pa for 10 s, each followed by 5 s in vacuum.", "method": {"slab": "The slab was cut from the crystal at rev-vdW-DF2's lattice (a = 2.711, c = 4.276 Å), and is 6.4 Å thick, with its lowest 50% of atoms held.", "dft": "Plane-wave PAW DFT in our DFT code. Each adsorbed fragment and each step was calculated alone on a slab about 11 to 14 Å wide. Learned potentials proposed poses and paths, and rev-vdW-DF2 gave the structures and the adsorbates' harmonic vibrations. r²SCAN+rVV10, optB88-vdW and RPBE are single points on those. optB88-vdW is close kin to rev-vdW-DF2, so their agreement shows little. RPBE has no dispersion, and can leave a molecule unbound on those structures, which acts as a false barrier to its landing, so its kinetics means little for bulky precursors.", "network": "The steps were listed by rule: the loss of each ligand, the scissions of small fragments, chosen transfers of H and of ligands, and the ways to volatile products. A step outside that list may be faster. A metal complex or silane that any of our cycles doses is taken only in the pose in which it lands, even where a step makes it on the face. Some have a form that is lower by 0.2 to about 2 eV, so such a step can be far too slow. A larger ligand breaks down only by the one or two routes that a rough search with the learned potential PET-MAD found easiest, and takes H in one order. That choice matters: for one Ru precursor, adding other cycles' carbon fragments cut the growth 7 to 600 times, and the precursor's own deposition thousands of times.", "rates": "Harmonic transition-state theory, on the adsorbates' own modes less a saddle's lowest, with those under 50 cm⁻¹ raised to that, and ideal gases with their full entropy. There's no tunnelling, and equivalent paths count once. Diffusion and a molecule's landing in its adsorbed state are assumed to have no barrier. An atom joins or leaves a solid, with no barrier, as a bare adatom. On a flat face a lone one usually lies well above the solid, so the last ligand may leave more easily at a real step or island. A metal atom can also do so with one of the face's O, as at a kink, and in a further run with one halogen. Either can give etching, which may or may not be real. Where DFT's layers of a compound film's own elements, or of Al or Zn, gather into islands, atoms also pass straight between those and the solids, which can speed etching as well as growth, though a step's values are a lone adatom's. Other atoms first have to leave theirs.", "simulation": "Our own mean-field rate equations, with 15 sites a nm² and nothing fitted to measurements, ran from the clean face for up to 100 cycles. Residues can go on building up for thousands, so even a growth that isn't marked as still changing may later fall, or stop. By-products never return, one with a metal, Si or B but no C or H leaves no faster than its vapour pressure in that functional allows (where it isn't also a reactant, and the calculated solids and 100 Pa of O2 can make it up; RPBE's is often many powers of ten above the others', and can give false etching), and the face keeps its structure. In a cycle, residues stay on top and block the face, and a solid that their chemical potentials favour is only noted. The precursor was also run by itself, on the steps that all its cycles on this face share, and once more with its metal's carbides, nitrides, oxides and phosphides free to grow and one atomic layer of the film within reach. Any carbon of its own can also become graphite, with no barrier, in a third such run, and in no other. In those three its own O, and its N except on a nitride, are crowded as its other fragments are. No other solid has a surface of its own, so the model can miss the growth of an oxide that ends a real window. The cycles ended sooner only where they repeated exactly, or were very slow to integrate. Any others are marked as still changing if their deposit varied by over 5% plus 0.005 atoms a nm² in the last 30, unless they swing. A swing's mean can depend on the time steps. Bare foreign adatoms that are under 1e-20 a site name no solid, unless the face also holds islands of them, or bare carbon chains.", "crowding": "A fragment's binding weakens as in DFT's layers of it, or of one with the same two or more atoms other than H, and steeply beyond the densest, which a small cell can make too sharp for a large ligand. Any other, and NH3, is raised by the layer's spreading pressure times its van der Waals footprint, and if it's volatile by at most its binding. Any attraction in DFT's layers is left out, unless single atoms gather into islands. A gas with a calculated vapour pressure counts as volatile above 1e-4 Pa, a sharp switch that can itself start or stop the growth. Only this cycle's own layers lend their curves, so another cycle on this face may crowd the same fragment differently. A molecule that may lie on top of the layer takes almost no room, so one that evaporates slowly can pile up past a layer. A metal complex's saddle is raised as its reactants are, and any other by the mean of its two sides. There are no hydrogen bonds between unlike species, so NH3 and H2O are hindered too much. In 5678 of our rev-vdW-DF2 calculations of a fragment or a saddle in a layer of another, made after this rule was chosen, the mean rise was 0.52 eV, and 0.80 eV by this rule, whose mean error was 0.50 eV (77% of the rises' mean size). 40% of those layers were of O, CO, Cl or F, and 75% on pure metals. A full layer can jam, since a step's products need their whole size in it, which can give a false lack of growth. Growth can be very sensitive to those sizes: making one residue 7% smaller cut one cycle's a hundredfold, and giving fragments that differ only in H their own sizes, in place of one, moved some onsets by over 200 K, in several functionals alike. The model also assumes that H crowds only H, that bare metal atoms crowd only each other, that a co-reactant's own O, N, halogen, Si, B, Al or Zn species crowd only each other (but for O beside a halide or oxide precursor), and that all the rest crowd each other. In DFT's layers those groups do crowd each other. The assumption stands in for a real layer's defects and for reactions on top of it, so the groups' amounts can add up to more than a real face holds. One further run has a single group. Where a layer was calculated in two cells, and its lone fragment binds more strongly in the wider one than in the narrower, that gain is left out, as is any smaller repulsion."}, "checks_against_measurements": ["This model missed our pass mark against published processes (70% of each outcome right, and temperatures within 50 K, better than guessing their median and 75% in order). So did an earlier version, whose cases guided its changes. It ran at its own doses, on flat faces, and is fitted to no case, but wasn't built blind to any. Growth counted, self-limited or not, at any temperature that the paper tried, unless one foreign solid stayed favoured. The figures are rev-vdW-DF2's. Its new cases are too few for a pass. Of 6 processes that grew the metal, it grew it in 3, but all of those are just old cases with one more dose. In 6 that grew an oxide or a nitride, it grew no metal, but nothing else either. For 7 precursors, its temperatures of decomposition were a mean 219 K from the published ones (42% of the absolute temperature; +162 K with its sign), or 120 K (23%; +40 K) if their carbon can become graphite, against 85 K for guessing their median. Many of the published ones are only upper bounds, and one is disputed. On the old cases, which are no test of the changes, it grew the metal in 19 of the 24 that did (RPBE in 4, and rev-vdW-DF2 in 2 if every adsorbate crowds every other), and wrongly in 3 of the 11 that didn't. It was off by 78 K (16%; +58 K) in 18 lowest reported temperatures of growth, against 47 K for guessing, and by 267 K (50%; +255 K) in 8 of decomposition, or 126 K (24%; +37 K) with graphite, against 86 K. Temperatures outside 50 to 650 °C count as those ends, and without graphite 9 of the 15 precursors didn't decompose below 650 °C. Most of the processes that grew the metal burn the ligands of Ru, Rh or Ir, and none confirms the model's growth from a chloride, or of a silicide or an aluminide.", "Against the tabulated enthalpies of 26 whole reactions of 12 precursors (halides, carbonyls and RuO₄), for each molecule of precursor, the mean absolute error was 1.57 eV (47% of the mean size) in rev-vdW-DF2, 1.59 (47%) in r²SCAN+rVV10, 1.94 (57%) in optB88-vdW and 1.76 (52%) in RPBE. Every one was too far uphill in every method, so the methods' spread doesn't show this error. VASP repeated three of them in all but RPBE, and was a further 0.05 to 0.36 eV uphill (2% to 13% of the error). In rev-vdW-DF2, 93 differences between them of over 0.3 eV (5.1 on average) were 15% off, and 95% had the right sign. So rev-vdW-DF2 missed our pass mark (0.5 eV and 15%). For 3 that burn two precursors' ligands, the mean absolute error was 5.53 eV (8.9% of the mean size) in rev-vdW-DF2, 4.46 (7.1%) in r²SCAN+rVV10, 5.67 (9.1%) in optB88-vdW and 4.88 (7.8%) in RPBE. So rev-vdW-DF2 missed our pass mark (the same).", "Against 15 barriers of small molecules on Ru, Rh, Ir and NiAl, derived from measurements (three are those of functionals that match molecular beams, one of them RPBE), the mean absolute error was 0.41 eV (46% of the mean size) in rev-vdW-DF2, 0.50 (55%) in r²SCAN+rVV10, 0.35 (39%) in optB88-vdW and 0.16 (18%) in RPBE. On average rev-vdW-DF2 put the 7 from the gas 0.56 eV (77%) too low, the 5 splittings on the surface 0.29 eV (31%) too low and the 3 recombinations 0.28 eV (22%) too high. In rev-vdW-DF2, 29 differences between them of over 0.2 eV (0.87 on average) were 58% off, and 86% had the right sign. So rev-vdW-DF2 missed our pass mark (0.2 eV and 25%, with differences under 50% off and 85% right in sign). RPBE met it. Trends between faces are barely tested. No measured case had a halogen, a precursor or a large ligand, or was on Mo or a silicide.", "Against 9 binding energies of H, O and small molecules on Ru, Rh and Ir, derived from measurements, the mean absolute error was 0.33 eV (29% of the mean size) in rev-vdW-DF2, 0.49 (43%) in r²SCAN+rVV10, 0.33 (29%) in optB88-vdW and 0.29 (25%) in RPBE. In rev-vdW-DF2, all of them were too strong. RPBE's error is mostly that of NH₃ and two alkanes, which it binds too weakly or not at all. In rev-vdW-DF2, 7 differences between them of over 0.2 eV (0.61 on average) were 25% off, and 100% had the right sign. So rev-vdW-DF2 missed our pass mark (0.2 eV and 25%, with differences under 50% off and 85% right in sign). Trends between faces are barely tested. No measured case had a halogen, a precursor or a large ligand, or was on Mo or a compound."], "this_network": {"fragments": 53, "steps": {"with a saddle": 66, "with an estimated top": 1}, "layers": 7}, "how_steps_are_given": "Each functional's list is the reaction energy and the barrier (electronic, in eV), and log10 of the rate constant per second at 200, 300 and 400 °C. All are for the bare face, and count from reactants that lie apart, so crowding changes them. A rate is the constant times each reactant's coverage, and a landing's is for one site at its dose's pressure. The bonds and the prefactor are rev-vdW-DF2's, and the prefactor goes with the electronic barrier at 300 °C. The lists of fastest steps rank only scissions, chosen transfers and desorption, and not additions or most other reverse steps, which may be faster.", "cycle": {"simulation": "rev-vdW-DF2's at 450 °C", "outcome": "self-limited growth, with solid C favoured", "its last cycle's balance for each Ru atom, to two figures, without traces but with side reactions, which an endless supply of gas can make huge": "Ru(EtCp)2(g) + 12 H2(g) → Ru(s) + 3.6 C2H4(g) + 6.8 CH4(g)", "route": "One closed route along that cycle's net flows, for one unit of Ru. Others run beside it, so its net reaction needn't be the balance.", "net": {"reaction": "Ru(EtCp)2(g) + 19 H2(g) → Ru(s) + 14 CH4(g)", "electronic energy, and free energy at 200, 300 and 400 °C with each gas at 1 bar, in eV": {"rev-vdW-DF2": [-14.12, -8.84, -8.32, -7.72], "r²SCAN+rVV10": [-15.85, -10.57, -10.04, -9.45], "optB88-vdW": [-14.11, -8.84, -8.31, -7.71], "RPBE": [-15.99, -10.72, -10.19, -9.59]}, "agreement": "The functionals agree on the sign at 300 °C, where they differ by up to 1.88 eV, or 20% of its mean size.", "by_other_methods": {"about": "Enthalpy at 298 K, partly from measurement. The gases and the solid's free atoms are in each method, in Gaussians, with rev-vdW-DF2's vibrations. The atoms condense by their elements' measured enthalpies of sublimation (CRC Handbook, 2000), and a compound forms from its elements in rev-vdW-DF2. It has no spin–orbit coupling, whose lowering of a heavy atom would put deposition further downhill. No rate or simulation uses it. Against the tabulated enthalpies of 12 reductions of gaseous halides and oxides by H₂, the mean absolute error was 0.46 eV (20% of the mean size) in ωB97M-V, 0.55 (23%) in ωB97M(2) and 0.35 (15%) in CCSD(T). So ωB97M-V missed our pass mark (0.5 eV and 15%). On the 26 reactions by which the slabs' methods were checked, the mean absolute error was 0.72 eV (21% of the mean size) in ωB97M-V, 0.85 (25%) in ωB97M(2) and 0.32 (9.4%) in CCSD(T). On the 3 that burn ligands, the mean absolute error was 1.68 eV (2.7% of the mean size) in ωB97M-V, 1.68 (2.7%) in ωB97M(2) and 0.32 (2.1%) in CCSD(T) (on the 1 that gave a value). No scored case had Rh or Ir.", "enthalpy_at_25_°C_eV": {"CCSD(T)": -12.03, "ωB97M-V": -12.84, "ωB97M(2)": -12.08}}}, "doses": [{"dose": "Ru(EtCp)2", "sum": "Ru(EtCp)2(g) → Ru(s) + 2 CCHCHC(C)CHC* + 6 H2(g)", "steps": [{"step": "Ru(EtCp)2(g) → Ru(EtCp)2*", "rev-vdW-DF2": [-1.45, 0.0, 3.7, 3.6, 3.6], "r²SCAN+rVV10": [-1.83, 0.0, 3.7, 3.6, 3.6], "optB88-vdW": [-1.45, 0.0, 3.7, 3.6, 3.6], "RPBE": [0.58, 0.58, -7.1, -5.9, -5.1]}, {"step": "Ru(EtCp)2* → Ru(cyclo[C(CHCH3)CHCHCHCH])(EtCp)* + H*", "rev-vdW-DF2": [-2.03, 0.39, 10.0, 10.5, 10.9], "r²SCAN+rVV10": [-2.22, 0.37, 10.3, 10.8, 11.1], "optB88-vdW": [-1.85, 0.52, 8.6, 9.4, 10.0], "RPBE": [-0.9, 0.7, 6.8, 7.9, 8.7], "bonds_at_the_saddle": "C–H 1.45 Å", "log10_prefactor": 14.0}, {"step": "Ru(cyclo[C(CHCH3)CHCHCHCH])(EtCp)* → Ru(EtCp)* + cyclo[C(CHCH3)CHCHCHCH]*", "rev-vdW-DF2": [-0.86, 0.1, 12.1, 12.3, 12.5], "r²SCAN+rVV10": [-0.89, 0.13, 11.8, 12.1, 12.3], "optB88-vdW": [-0.93, 0.07, 12.5, 12.7, 12.8], "RPBE": [-1.11, 0.18, 11.3, 11.6, 11.9], "bonds_at_the_saddle": "Ru–C 2.59 Å", "log10_prefactor": 13.2}, {"step": "Ru(EtCp)* → Ru(cyclo[C(CHCH3)CHCHCHCH])* + H*", "rev-vdW-DF2": [-0.16, 0.72, 6.3, 7.3, 8.1], "r²SCAN+rVV10": [-0.23, 0.71, 6.4, 7.4, 8.2], "optB88-vdW": [0.09, 0.83, 5.1, 6.3, 7.2], "RPBE": [0.87, 1.09, 2.3, 4.0, 5.3], "bonds_at_the_saddle": "C–H 1.62 Å", "log10_prefactor": 13.6}, {"step": "Ru(cyclo[C(CHCH3)CHCHCHCH])* → Ru* + cyclo[C(CHCH3)CHCHCHCH]*", "rev-vdW-DF2": [-0.47, 0.45, 7.8, 8.7, 9.4], "r²SCAN+rVV10": [-0.49, 0.44, 8.0, 8.9, 9.5], "optB88-vdW": [-0.51, 0.43, 8.1, 8.9, 9.6], "RPBE": [-0.56, 0.45, 7.9, 8.8, 9.4], "bonds_at_the_saddle": "Ru–C 2.54 Å", "log10_prefactor": 12.7}, {"step": "cyclo[C(CHCH3)CHCHCHCH]* → cyclo[C(CHCH2)CHCHCHCH]* + H*", "times": "2", "rev-vdW-DF2": [-0.41, 0.56, 8.0, 8.8, 9.4], "r²SCAN+rVV10": [-0.52, 0.54, 8.2, 9.0, 9.6], "optB88-vdW": [-0.26, 0.66, 6.9, 7.9, 8.7], "RPBE": [-0.18, 0.69, 6.5, 7.6, 8.4], "bonds_at_the_saddle": "C–H 1.38 Å", "log10_prefactor": 13.7}, {"step": "cyclo[C(CHCH2)CHCHCHCH]* → cyclo[C(CHCH)CHCHCHCH]* + H*", "times": "2", "rev-vdW-DF2": [-0.18, 0.42, 9.8, 10.3, 10.7], "r²SCAN+rVV10": [-0.22, 0.42, 9.8, 10.4, 10.8], "optB88-vdW": [-0.1, 0.49, 9.0, 9.7, 10.2], "RPBE": [-0.09, 0.5, 8.9, 9.6, 10.1], "bonds_at_the_saddle": "C–H 1.59 Å", "log10_prefactor": 14.0}, {"step": "cyclo[C(CHCH)CHCHCHCH]* → cyclo[C(CHC)CHCHCHCH]* + H*", "times": "2", "rev-vdW-DF2": [-0.24, 0.36, 10.5, 11.0, 11.4], "r²SCAN+rVV10": [-0.29, 0.35, 10.5, 11.0, 11.4], "optB88-vdW": [-0.18, 0.4, 10.0, 10.6, 11.0], "RPBE": [-0.21, 0.38, 10.2, 10.8, 11.2], "bonds_at_the_saddle": "C–H 1.61 Å", "log10_prefactor": 14.1}, {"step": "cyclo[C(CHC)CHCHCHCH]* → CHCHCHC(CH)CHC*", "times": "2", "rev-vdW-DF2": [0.29, 0.95, 3.1, 4.8, 6.0], "r²SCAN+rVV10": [0.22, 1.0, 2.5, 4.3, 5.5], "optB88-vdW": [0.44, 1.01, 2.5, 4.2, 5.5], "RPBE": [0.43, 1.0, 2.5, 4.3, 5.5], "bonds_at_the_saddle": "C–C 1.99 Å", "log10_prefactor": 13.1}, {"step": "CHCHCHC(CH)CHC* → CCHCHC(CH)CHC* + H*", "times": "2", "rev-vdW-DF2": [-0.34, 0.25, 11.5, 11.8, 12.1], "r²SCAN+rVV10": [-0.38, 0.25, 11.5, 11.8, 12.1], "optB88-vdW": [-0.31, 0.27, 11.2, 11.6, 11.9], "RPBE": [-0.33, 0.25, 11.4, 11.8, 12.0], "bonds_at_the_saddle": "C–H 1.60 Å", "log10_prefactor": 14.0}, {"step": "CCHCHC(CH)CHC* → CCHCHC(C)CHC* + H*", "times": "2", "rev-vdW-DF2": [-0.23, 0.34, 10.6, 11.2, 11.6], "r²SCAN+rVV10": [-0.27, 0.39, 10.1, 10.7, 11.2], "optB88-vdW": [-0.18, 0.29, 11.2, 11.6, 12.0], "RPBE": [-0.19, 0.18, 12.4, 12.6, 12.8], "bonds_at_the_saddle": "C–H 1.61 Å", "log10_prefactor": 14.2}, {"step": "2 H* → H2*, with no saddle by assumption", "times": "6", "note": "Many starts of H2* fell apart as they relaxed on the learned potential PET-MAD, so the simulation lets it split and rejoin with no saddle, beside any path that has one. DFT didn't test that.", "reaction_energy_eV": {"rev-vdW-DF2": 0.71, "r²SCAN+rVV10": 0.77, "optB88-vdW": 0.67, "RPBE": 0.66}}, {"step": "H2* → H2(g)", "times": "6", "rev-vdW-DF2": [0.52, 0.52, 9.1, 9.9, 10.5], "r²SCAN+rVV10": [0.69, 0.69, 7.3, 8.5, 9.3], "optB88-vdW": [0.44, 0.44, 9.9, 10.6, 11.1], "RPBE": [0.28, 0.28, 11.6, 12.0, 12.3], "log10_prefactor": 14.5}, {"step": "Ru* → Ru(s)", "reaction_energy_eV": {"rev-vdW-DF2": -1.34, "r²SCAN+rVV10": -1.37, "optB88-vdW": -1.26, "RPBE": -1.24}}]}, {"dose": "H2", "sum": "2 CCHCHC(C)CHC* + 25 H2(g) → 14 CH4(g)", "steps": [{"step": "H2(g) → H2*", "times": "25", "rev-vdW-DF2": [-0.52, 0.0, 5.8, 5.7, 5.7], "r²SCAN+rVV10": [-0.69, 0.0, 5.8, 5.7, 5.7], "optB88-vdW": [-0.44, 0.0, 5.8, 5.7, 5.7], "RPBE": [-0.28, 0.0, 5.8, 5.7, 5.7]}, {"step": "H2* → 2 H*, with no saddle by assumption", "times": "25", "note": "Many starts of H2* fell apart as they relaxed on the learned potential PET-MAD, so the simulation lets it split and rejoin with no saddle, beside any path that has one. DFT didn't test that.", "reaction_energy_eV": {"rev-vdW-DF2": -0.71, "r²SCAN+rVV10": -0.77, "optB88-vdW": -0.67, "RPBE": -0.66}}, {"step": "CCHCHC(C)CHC* + H* → CCHCHC(CH)CHC*", "times": "2", "rev-vdW-DF2": [0.23, 0.57, 7.3, 8.4, 9.2], "r²SCAN+rVV10": [0.27, 0.66, 6.3, 7.6, 8.6], "optB88-vdW": [0.18, 0.47, 8.4, 9.3, 10.0], "RPBE": [0.19, 0.37, 9.4, 10.2, 10.7], "bonds_at_the_saddle": "C–H 1.61 Å", "log10_prefactor": 13.5}, {"step": "CCHCHC(CH)CHC* → CCHCHCCHC* + CH*", "times": "2", "rev-vdW-DF2": [-0.44, 0.61, 7.0, 8.1, 9.0], "r²SCAN+rVV10": [-0.51, 0.71, 5.9, 7.2, 8.2], "optB88-vdW": [-0.47, 0.52, 8.0, 8.9, 9.6], "RPBE": [-0.5, 0.42, 9.0, 9.8, 10.4], "bonds_at_the_saddle": "C–C 1.93 Å", "log10_prefactor": 13.5}, {"step": "CCHCHCCHC* → CCHCHC* + CHC*", "times": "2", "rev-vdW-DF2": [-0.03, 1.11, 2.3, 4.3, 5.7], "r²SCAN+rVV10": [-0.11, 1.12, 2.2, 4.2, 5.6], "optB88-vdW": [0.01, 1.16, 1.7, 3.8, 5.3], "RPBE": [-0.05, 1.13, 2.1, 4.1, 5.6], "bonds_at_the_saddle": "C–C 1.89 Å", "log10_prefactor": 14.0}, {"step": "CCHCHC* → CHCHC* + C*", "times": "2", "rev-vdW-DF2": [0.28, 1.3, -0.4, 1.9, 3.6], "r²SCAN+rVV10": [0.14, 1.3, -0.4, 2.0, 3.6], "optB88-vdW": [0.3, 1.33, -0.7, 1.7, 3.4], "RPBE": [0.34, 1.35, -1.0, 1.5, 3.2], "bonds_at_the_saddle": "C–C 2.00 Å", "log10_prefactor": 13.4}, {"step": "CHCHC* → CCHC* + H*", "times": "2", "rev-vdW-DF2": [0.09, 0.65, 7.6, 8.6, 9.3], "r²SCAN+rVV10": [0.06, 0.66, 7.5, 8.5, 9.2], "optB88-vdW": [0.17, 0.73, 6.7, 7.9, 8.7], "RPBE": [0.14, 0.7, 7.0, 8.1, 8.9], "bonds_at_the_saddle": "C–H 1.67 Å", "log10_prefactor": 14.3}, {"step": "CCHC* → CHC* + C*", "times": "2", "rev-vdW-DF2": [-0.33, 0.91, 4.3, 5.9, 7.1], "r²SCAN+rVV10": [-0.47, 0.86, 4.7, 6.3, 7.4], "optB88-vdW": [-0.3, 0.95, 3.9, 5.6, 6.8], "RPBE": [-0.27, 0.96, 3.7, 5.5, 6.7], "bonds_at_the_saddle": "C–C 1.90 Å", "log10_prefactor": 13.9}, {"step": "CHC* + H* → C2H2*", "times": "4", "rev-vdW-DF2": [0.07, 0.75, 5.4, 6.8, 7.8], "r²SCAN+rVV10": [0.15, 0.8, 4.9, 6.4, 7.5], "optB88-vdW": [0.02, 0.75, 5.4, 6.9, 7.8], "RPBE": [0.01, 0.74, 5.5, 6.9, 7.9], "bonds_at_the_saddle": "C–H 1.59 Å", "log10_prefactor": 13.4}, {"step": "C2H2* → 2 CH*", "times": "4", "rev-vdW-DF2": [-0.42, 0.8, 4.8, 6.2, 7.2], "r²SCAN+rVV10": [-0.53, 0.82, 4.5, 6.0, 7.0], "optB88-vdW": [-0.45, 0.78, 5.0, 6.3, 7.3], "RPBE": [-0.38, 0.79, 4.9, 6.3, 7.3], "bonds_at_the_saddle": "C–C 2.09 Å", "log10_prefactor": 13.2}, {"step": "C* + H* → CH*", "times": "4", "rev-vdW-DF2": [-0.05, 0.79, 4.9, 6.4, 7.5], "r²SCAN+rVV10": [0.04, 0.86, 4.2, 5.8, 7.0], "optB88-vdW": [-0.11, 0.79, 5.0, 6.4, 7.5], "RPBE": [-0.12, 0.78, 5.1, 6.6, 7.6], "bonds_at_the_saddle": "C–H 1.62 Å", "log10_prefactor": 13.4}, {"step": "CH* + H* → CH2*", "times": "14", "rev-vdW-DF2": [0.59, 0.66, 6.1, 7.4, 8.2], "r²SCAN+rVV10": [0.65, 0.71, 5.5, 6.9, 7.8], "optB88-vdW": [0.57, 0.66, 6.1, 7.4, 8.2], "RPBE": [0.55, 0.62, 6.5, 7.7, 8.5], "bonds_at_the_saddle": "C–H 1.50 Å", "log10_prefactor": 13.1}, {"step": "CH2* + H* → CH3*", "times": "14", "rev-vdW-DF2": [0.19, 0.63, 6.2, 7.4, 8.3], "r²SCAN+rVV10": [0.24, 0.67, 5.7, 7.0, 7.9], "optB88-vdW": [0.13, 0.62, 6.3, 7.5, 8.4], "RPBE": [0.12, 0.6, 6.5, 7.7, 8.5], "bonds_at_the_saddle": "C–H 1.59 Å", "log10_prefactor": 12.9}, {"step": "CH3* + H* → CH4*", "times": "14", "rev-vdW-DF2": [0.52, 1.16, 1.8, 4.1, 5.7], "r²SCAN+rVV10": [0.67, 1.28, 0.6, 3.1, 4.8], "optB88-vdW": [0.31, 1.06, 2.9, 5.0, 6.5], "RPBE": [-0.01, 0.96, 4.0, 5.9, 7.2], "bonds_at_the_saddle": "C–H 1.56 Å", "log10_prefactor": 14.3}, {"step": "CH4* → CH4(g)", "times": "14", "rev-vdW-DF2": [0.13, 0.13, 11.4, 11.4, 11.4], "r²SCAN+rVV10": [0.18, 0.18, 10.8, 10.9, 11.0], "optB88-vdW": [0.16, 0.16, 10.9, 11.1, 11.1], "RPBE": [-0.11, 0.0, 13.0, 13.1, 13.1], "log10_prefactor": 12.5}]}]}, "competing_reactions": {"fastest_steps_of_each_reactant_and_ligand": {"Ru(EtCp)2*": [{"step": "Ru(EtCp)2* → Ru(cyclo[C(CHCH3)CHCHCHCH])(EtCp)* + H*", "values": "as above"}, {"step": "Ru(EtCp)2* → Ru(EtCp)2(g)", "rev-vdW-DF2": [1.45, 1.45, 2.1, 4.8, 6.7], "r²SCAN+rVV10": [1.83, 1.83, -1.9, 1.5, 3.8], "optB88-vdW": [1.45, 1.45, 2.1, 4.8, 6.6], "RPBE": [-0.58, 0.0, 13.0, 13.1, 13.1], "log10_prefactor": 17.6}, {"step": "Ru(EtCp)2* → Ru(EtCp)* + (EtCp)*", "rev-vdW-DF2": [-2.26, 1.25, 0.6, 2.7, 4.2], "r²SCAN+rVV10": [-2.43, 1.25, 0.6, 2.8, 4.3], "optB88-vdW": [-2.22, 1.31, 0.0, 2.2, 3.8], "RPBE": [-1.53, 1.61, -3.2, -0.4, 1.6], "bonds_at_the_saddle": "Ru–C 2.23 Å", "log10_prefactor": 13.7}], "H2*": [{"step": "H2* → 2 H*", "rev-vdW-DF2": [-0.71, 0.04, 13.0, 13.1, 13.1], "r²SCAN+rVV10": [-0.77, 0.02, 13.0, 13.1, 13.1], "optB88-vdW": [-0.67, 0.05, 13.0, 13.1, 13.1], "RPBE": [-0.66, 0.04, 13.0, 13.1, 13.1], "bonds_at_the_saddle": "H–H 1.18 Å", "log10_prefactor": 13.4}, {"step": "H2* → H2(g)", "values": "as above"}], "(EtCp)*": [{"step": "(EtCp)* → cyclo[C(CHCH3)CHCHCHCH]* + H*", "rev-vdW-DF2": [-0.63, 0.17, 12.1, 12.3, 12.4], "r²SCAN+rVV10": [-0.68, 0.17, 12.1, 12.2, 12.4], "optB88-vdW": [-0.57, 0.24, 11.4, 11.7, 11.9], "RPBE": [-0.48, 0.24, 11.3, 11.6, 11.8], "bonds_at_the_saddle": "C–H 1.46 Å", "log10_prefactor": 13.7}]}, "the_precursor_alone": {"about": "One dose and purge of the precursor on the clean face at 400 °C, in rev-vdW-DF2's simulation.", "gases_given_off_less_taken_up_per_nm2": {"H2(g)": 7.3, "Ru(EtCp)2(g)": -1.3}, "left_on_each_nm2": {"CCHCHC*": 2.7, "CCHCHC(C)CHC*": 0.63, "CCHC*": 0.59, "CCHCHCCHC*": 0.1}, "one_of_its_routes": "Ru(EtCp)2(g) → Ru(s) + 2 CCHCHC(C)CHC* + 6 H2(g)", "steps": [{"step": "Ru(EtCp)2(g) → Ru(EtCp)2*", "values": "as above"}, {"step": "Ru(EtCp)2* → Ru(cyclo[C(CHCH3)CHCHCHCH])(EtCp)* + H*", "values": "as above"}, {"step": "Ru(cyclo[C(CHCH3)CHCHCHCH])(EtCp)* → Ru(EtCp)* + cyclo[C(CHCH3)CHCHCHCH]*", "values": "as above"}, {"step": "Ru(EtCp)* → Ru(cyclo[C(CHCH3)CHCHCHCH])* + H*", "values": "as above"}, {"step": "Ru(cyclo[C(CHCH3)CHCHCHCH])* → Ru* + cyclo[C(CHCH3)CHCHCHCH]*", "values": "as above"}, {"step": "cyclo[C(CHCH3)CHCHCHCH]* → cyclo[C(CHCH2)CHCHCHCH]* + H*", "times": "2", "values": "as above"}, {"step": "cyclo[C(CHCH2)CHCHCHCH]* → cyclo[C(CHCH)CHCHCHCH]* + H*", "times": "2", "values": "as above"}, {"step": "cyclo[C(CHCH)CHCHCHCH]* → cyclo[C(CHC)CHCHCHCH]* + H*", "times": "2", "values": "as above"}, {"step": "cyclo[C(CHC)CHCHCHCH]* → CHCHCHC(CH)CHC*", "times": "2", "values": "as above"}, {"step": "CHCHCHC(CH)CHC* → CCHCHC(CH)CHC* + H*", "times": "2", "values": "as above"}, {"step": "CCHCHC(CH)CHC* → CCHCHC(C)CHC* + H*", "times": "2", "values": "as above"}, {"step": "2 H* → H2*, with no saddle by assumption", "times": "6", "values": "as above"}, {"step": "H2* → H2(g)", "times": "6", "values": "as above"}, {"step": "Ru* → Ru(s)", "values": "as above"}]}, "by_thermodynamics": {"about": "Each reactant's most favourable overall reaction by itself or with the film, whatever its rate, among the calculated solids and this network's gases, by rev-vdW-DF2's free energy at 300 °C.", "Ru(EtCp)2": {"reaction": "Ru(EtCp)2(g) → Ru(s) + 19/2 C(s) + 9/2 CH4(g)", "electronic energy, and free energy at 200, 300 and 400 °C with each gas at 1 bar, in eV": {"rev-vdW-DF2": [-4.77, -7.06, -7.48, -7.89], "r²SCAN+rVV10": [-4.83, -7.13, -7.55, -7.95], "optB88-vdW": [-4.96, -7.26, -7.68, -8.08], "RPBE": [-3.83, -6.12, -6.54, -6.95]}, "agreement": "The functionals agree on the sign at 300 °C, where they differ by up to 1.14 eV, or 16% of its mean size."}, "H2": "none"}, "decomposition_in_the_gas": {"method": "Single points in Gaussian bases in our DFT code, on PBE0-D3(BJ) structures, for the single steps that a search with the learned potential OrbMol-v2 found likeliest. Saddles have transition-state theory's rates, and bonds that break without one a ceiling, from rejoining at every collision. The rates are for 10 Pa of the vapour in 100 Pa of N2, and are forward ones alone, so less is lost where the products rejoin. Surfaces, chains and routes of several steps aren't counted, and can be far faster. Against 5 measured rates of silanes' and aluminium alkyls' eliminations at high pressure, the rates were off by a mean factor of 18.1 in ωB97M-V, 19.8 in PBE0-D3(BJ) and 86.0 in r²SCAN-D4. As free-energy barriers, in ωB97M-V, 8 differences between them of over 0.2 eV (0.68 on average) were 29% off, and 100% had the right sign. So ωB97M-V missed our pass mark (tenfold, with differences under 50% off and 85% right in sign). No transition metal's rate was checked, nor the slowing at low pressure. These rates aren't in the simulation.", "Ru(EtCp)2": {"fastest_at_400_°C": "Ru(EtCp)2 → Ru(cyclo[C(CH2)CHCHCHCH])(EtCp) + CH3", "log10 of a ceiling on the calculated channels' forward rate per second at 200, 300 and 400 °C": {"ωB97M-V": [-18.3, -11.7, -7.0], "PBE0-D3(BJ)": [-16.8, -10.4, -5.9], "r²SCAN-D4": [-13.3, -7.5, -3.5], "ωB97M(2)": [-18.6, -11.9, -7.2], "CCSD(T)": [-17.8, -11.2, -6.6]}}, "H2": {"fastest_at_400_°C": "H2 → 2 H", "log10 of a ceiling on the calculated channels' forward rate per second at 200, 300 and 400 °C": {"ωB97M-V": [-39.8, -31.6, -25.8], "PBE0-D3(BJ)": [-38.0, -30.1, -24.5], "r²SCAN-D4": [-39.4, -31.3, -25.6], "ωB97M(2)": [-39.8, -31.6, -25.8], "CCSD(T)": [-40.2, -31.9, -26.1]}}}}, "simulated_growth": {"about": "Simulated every 25 °C. Growth is the metal's atoms a nm² in the last cycle, and counts from 0.15. It's unlimited, as in chemical vapour deposition, if it's over 30 or if a dose of the precursor by itself still deposits over a quarter as much after 200 to 1,900 s of it, on the shared steps, which lack any traps or routes that this cycle's add. That deposit may then still be changing, by tenfold or more. What one reactant deposits otherwise is named at about that share, and etching is a net loss of the metal. Such rates assume an endless supply of gas. Self-limited growth needn't be saturated, since the cycle may clear the residues that stop a reactant by itself. A window is where growth is self-limited, the metal's share of the deposit is within 9 at.% of the film's, the precursor doesn't go on depositing with its residues, and no foreign solid is named. One is named only if it's favoured at the end of every dose (in unlimited growth, of the precursor's), among the elements and the incomplete set of compounds, nearly all binary, that were calculated. The face also has to hold over one atom a nm² of each of its foreign elements, even if only in whole ligands, so a solid may be favoured within a window too. Of several, the one that gains most for each of its atoms is named, though another may be more stable. Wherever growth passed those tests as self-limited, up to five cycles were also run with the precursor's dose 100 times as long, and likewise with that of any co-reactant with Al or Zn. The precursor's part of a deposit is its metal, and that co-reactant's is all the rest. Unless that part was then under 4.5 atoms a nm², or under 7.5 times the usual growth, whole runs followed with the dose 10 and 100 times as long, and one that swings gives its mean. A rise from one length to the next is steep if each usual dose's length adds over 0.15 atoms a nm², and over a quarter of the usual growth. Growth doesn't count as self-limited where that part passes 45 atoms a nm² (80 for the precursor on a metal, with a co-reactant of Si or B, or with one of Al or Zn where the precursor alone deposits under 0.15) with or after a steep rise, even if it then levels off. Where the hundredfold dose gave under 45, but over 13.5 and over 22.5 times the usual growth, a dose 1,000 times as long was run too, which counts only if its own rise is steep. All those runs start from the clean face, which a longer dose can poison sooner, so a rise can be missed. The amounts are given up to 400 °C, and not for the further runs. All four functionals put every checked deposition from a halide, a carbonyl or RuO4 too far uphill, by about half of its enthalpy's mean size, so a lack of growth, or etching, may be false even where they agree.", "doubt": "The precursor's carbon has no sink in the model's main runs, so any that stays shuts the face, and limits the growth by assumption. A lack of deposition by the precursor alone, or a window's upper end, is therefore no sign that it's stable. In the other limit, if its carbon can also become graphite with no barrier, which may be too easy, the precursor alone first goes on depositing at 250 °C in rev-vdW-DF2. Only bare C atoms and chains become graphite, so any other fragments can jam the face, and delay that by over 100 K.", "rev-vdW-DF2": {"outcomes": {"50 to 425 °C": "no growth of Ru, with solid C favoured", "450 to 650 °C": "self-limited growth, with solid C favoured"}, "°C": [100, 150, 200, 250, 300, 350, 400], "Ru in a cycle": [0, 0, 0, 0, 0.01, 0.048, 0.095], "Ru from the precursor alone, with no sink for its carbon": [0, 0, 0, 0, 0, 0, 0], "Ru from the precursor alone, if its residues can form solids, and its carbon graphite, with no barrier": [0, 0, 0, 1.8, 3.1, 43, 700], "C left in broken ligands by its first dose": [18, 18, 18, 18, 18, 18, 18], "at_400_°C_where_the_cycles_give_no_growth": {"left_on_each_nm2": {"CCHCHC*": 2.7, "CCHC*": 0.84, "CCHCHC(C)CHC*": 0.32, "C*": 0.3}, "most_limiting_step": "CH3* + H* → CH4*, in the dose and purge of H2. Its barrier on the bare face is 1.16 eV. Made ten times faster both ways, it raises the growth a few cycles later from 0.095 to 0.83, the most of 15 tried that pile up no residue. Over the last 20 of 200 more cycles the mean growth is 0.83 with that haste, and 0.095 without."}}, "r²SCAN+rVV10": {"outcomes": {"50 to 300 °C": "no growth of Ru, with solid C favoured", "325 to 650 °C": "self-limited growth, with solid C favoured"}, "°C": [100, 150, 200, 250, 300, 350, 400], "Ru in a cycle": [0, 0, 0, 0, 0.051, 0.37, 0.66], "Ru from the precursor alone, with no sink for its carbon": [0, 0, 0, 0, 0, 0, 0], "Ru from the precursor alone, if its residues can form solids, and its carbon graphite, with no barrier": [0, 0, 0, 1.6, 1.9, 4.8, 87], "C left in broken ligands by its first dose": [20, 19, 19, 19, 18, 18, 18], "at_300_°C_where_the_cycles_give_no_growth": {"left_on_each_nm2": {"CCHCHC*": 4.0, "C*": 0.19, "CCHC*": 0.15}, "most_limiting_step": "CH3* + H* → CH4*, in the dose and purge of H2. Its barrier on the bare face is 1.28 eV. Made ten times faster both ways, it raises the growth a few cycles later from 0.051 to 1.2, the most of 16 tried that pile up no residue. Over the last 20 of 200 more cycles the mean growth is 1.2 with that haste, and 0.051 without."}}, "optB88-vdW": {"outcomes": {"50 to 375 °C": "no growth of Ru, with solid C favoured", "400 to 650 °C": "self-limited growth, with solid C favoured"}, "°C": [100, 150, 200, 250, 300, 350, 400], "Ru in a cycle": [0, 0, 0, 0, 0.041, 0.11, 0.16], "Ru from the precursor alone, with no sink for its carbon": [0, 0, 0, 0, 0, 0, 0], "Ru from the precursor alone, if its residues can form solids, and its carbon graphite, with no barrier": [0, 0, 0, 1.9, 3.5, 43, 640], "C left in broken ligands by its first dose": [18, 18, 18, 18, 17, 17, 15], "at_375_°C_where_the_cycles_give_no_growth": {"left_on_each_nm2": {"CCHCHC*": 2.4, "C*": 0.94, "CCHC*": 0.43, "CCHCHC(C)CHC*": 0.29}, "most_limiting_step": "CH3* + H* → CH4*, in the dose and purge of H2. Its barrier on the bare face is 1.06 eV. Made ten times faster both ways, it raises the growth a few cycles later from 0.14 to 0.85, the most of 13 tried that pile up no residue. Over the last 20 of 200 more cycles the mean growth is 0.85 with that haste, and 0.14 without."}}, "RPBE": {"outcomes": {"50 to 650 °C": "no growth of Ru"}, "°C": [100, 150, 200, 250, 300, 350, 400], "Ru in a cycle": [0, 0, 0, 0, 0, 0, 0], "Ru from the precursor alone, with no sink for its carbon": [0, 0, 0, 0, 0, 0, 0], "Ru from the precursor alone, if its residues can form solids, and its carbon graphite, with no barrier": [0, 0, 0, 0, 0, 0, 0], "C left in broken ligands by its first dose": [0, 0, 0, 0, 0, 0, 0], "at_400_°C_where_the_cycles_give_no_growth": {"left_on_each_nm2": {}}}, "rev-vdW-DF2, if every adsorbate crowds every other": {"50 to 500 °C": "no growth of Ru, with solid C favoured", "525 to 650 °C": "self-limited growth, with solid C favoured"}}, "one_simulated_cycle": {"about": "Cycle 9 of rev-vdW-DF2's simulation at 450 °C, on each nm². Only the largest amounts are given.", "doses": [{"dose": "Ru(EtCp)2", "gases_given_off_less_taken_up": {"H2(g)": 0.79, "Ru(EtCp)2(g)": -0.17}, "left_after_its_purge": {"CCHCHC*": 2.1, "CCHC*": 1.1, "CCHCHC(C)CHC*": 0.75, "C*": 0.097, "CCHCHCCHC*": 0.074}}, {"dose": "H2", "gases_given_off_less_taken_up": {"H2(g)": -2.9, "CH4(g)": 1.2, "C2H4(g)": 0.63}, "left_after_its_purge": {"CCHCHC*": 1.8, "CCHC*": 1.3, "C*": 0.72, "CCHCHC(C)CHC*": 0.35, "C2*": 0.15}}]}, "simulated_window_up_to_400_°C": {"rev-vdW-DF2": "none", "r²SCAN+rVV10": "none", "optB88-vdW": "none", "RPBE": "none", "agreement": "No functional has one.", "rev-vdW-DF2, if every adsorbate crowds every other": "none", "self-limited growth, without the window's other conditions": {"rev-vdW-DF2": "none", "r²SCAN+rVV10": "325 to 400 °C", "optB88-vdW": "400 °C", "RPBE": "none"}}}